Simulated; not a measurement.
{"formula": "Ga2O3", "crystal": "α-Ga2O3", "space_group": "R-3c", "property": "how much a point defect lowers the lattice thermal conductivity", "of": {"defect": "Sb on Ga's site", "site": "12c (0, 0, 0.1448)", "charge": 0, "unpaired_electrons": 0, "guest's_distance_from_that_site_in_r²SCAN_Å": 0.18, "masses_amu": {"Sb": 121.8, "Ga": 69.7}, "1e20_per_cm3_as_percent_of_the_atoms": 0.097}, "series": ["Defects on Ga's site in α-Ga2O3, at a charge of 0, as scatterers of heat", "Sb on Ga's site in α-Ga2O3, at each charge, as a scatterer of heat", "Sb on Ga's site in different crystals, at a charge of 0, as a scatterer of heat"], "method": {"programs": "VASP 6.6.1 for the forces, phono3py 4.13 for three-phonon scattering and the Boltzmann equation, FourPhonon 1.3 for four-phonon scattering, and our own scripts for the sum over the three lowest branches, isotope scattering (by Tamura's formula), relaxations, force constants and T-matrix", "steps": ["The defect's spin and starting structure were taken from a separate search of ours in VASP, among several structures.", "It was relaxed in r²SCAN in supercells of 80 and 160 sites, and from r²SCAN's structure in HSE06 and in PBEsol in 80, each at that method's own lattice constants. Its distances and stretching constants are given for the large supercell in r²SCAN, and for the small one in the other two.", "In each of those, force constants were calculated for the guest and its first neighbours, and for any far-moved or spin-bearing atoms and their neighbours, by moves of ±0.02 Å, with symmetry used for equivalent atoms. In r²SCAN's small supercell that was done for the nearest 11 atoms, out to about the second neighbours, and every method takes the outer ones' part from there. HSE06 and PBEsol take the change from the small supercell to the large one from r²SCAN. Further out, to about 8 Å, the change in the force constants comes from the defect's strain and the pure crystal's third-order constants.", "Each phonon's rate of scattering is the T-matrix's, which holds to all orders for one defect in an endless crystal (after Mingo and others, 2010). It's averaged over the defect's orientations, multiplied by the concentration, and added to the phonon's other rates. A rate that is given for a frequency is a weighted mean over the phonons within about 12% of it, each scaled to it as the fourth power (or within about 20% and as the square, for the pure crystal's). So near a sharp resonance it can be far from the rate at that very frequency. Mass and bonds interfere, so their separate parts don't add up to the whole. A resonance here is a frequency at which one scattering channel's phase shift rises through an odd multiple of π/2, where that channel scatters as strongly as it can. It may be sharp or very broad, and is counted only if the shift goes on by at least 0.1π before it falls back. The shifts are found with the crystal's spectrum smoothed over about 0.2% of its highest frequency, so a resonance that needs a sharper feature of that spectrum, such as a flat band's edge, isn't counted. In 200 tests on coarser grids of frequencies and wavevectors, 96% gave the same result within 3%. In the others the lowest resonance moved by up to 60%, or was found on only one grid.", "The pure crystal was relaxed in each method, at 0 K and with no thermal expansion. HSE06's was relaxed in r²SCAN with the hybrid's change in the forces and stress added, as found in a supercell of 80 atoms.", "Its harmonic force constants come from moving each atom by ±0.02 Å, in r²SCAN in a supercell of 160 atoms. HSE06's and PBEsol's are those, plus the method's own difference from r²SCAN in 80 atoms. Each supercell has one k-point, away from Γ, and a cutoff of 420 eV. The dipoles' long-range part has VASP's Born charges in PBEsol, and the electronic permittivity in r²SCAN from our DFT code. It's multiplied by 1.05 in HSE06 and 0.90 in PBEsol, as fitted to their distant force constants.", "Its third- and fourth-order constants were fitted to the forces in small, randomly shaken supercells, in r²SCAN and in PBEsol. HSE06 has no fit of its own. It takes r²SCAN's, with the third order multiplied by 0.96, the ratio of the two methods' cubic forces in one shaken supercell.", "The conductivity is the lattice's alone, with three-phonon, four-phonon and natural isotope scattering, and is a mean over directions unless one is named. Relaxation times were summed over a mesh of 2,535 wavevectors, except in the three lowest branches, which our own script summed over 6,000 distinct ones that crowd towards Γ. There the three- and four-phonon rates are interpolated, with the three-phonon ones near Γ calculated on meshes two and four times as fine. For longer waves than were calculated, both are taken to fall as the square of the frequency. What the full solution of the Boltzmann equation adds to the relaxation times' result was taken from a mesh of 441 wavevectors, and the tunnelling between branches was added."], "known_error": "This method missed our pass mark against measurements at 300 K. For 11 impurities that give few free carriers, r²SCAN's added thermal resistivity is typically off by a factor of 1.6, either way, where the mark was 1.5. The worst three are off by 2.5 to 3, and the conductivity itself typically by 22%. Of 21 pairs of their samples that differ clearly, 15 are in the right order. A twelfth impurity gave no result. No oxide is in that check. The change in the force constants is cut off beyond the nearest atoms, in every method alike. Against r²SCAN's own forces for a frozen sound wave, on ten dopants, that put the bonds' part of the scattering off by about 10% in the middle of the acoustic band, and by a typical factor of 1.5 (2.7 at worst) at the lowest frequencies tested, either way. Against published calculations of 12 defects, r²SCAN's added resistivity is within 40% for nine. For three shallow dopants it's about two to four times smaller than theirs, which we haven't explained."}, "results": {"r²SCAN": {"mean_conductivity_at_300_K_W_per_m_K": {"pure": 16.2, "1e17 per cm³": 16.2, "1e18 per cm³": 16.1, "1e19 per cm³": 15.8, "1e20 per cm³": 13.9, "1e21 per cm³": 8.8}, "defects_per_cm3_that_lower_it_by": {"a tenth": 6.2e+19, "half": "over 1e21"}, "with_1e20_defects_per_cm3": {"fall_at_300_K_percent": 14, "added_thermal_resistivity_at_300_K_m_K_per_kW": 10, "conductivity_at_300_K_with_part_of_the_scattering_W_per_m_K": {"the change of mass alone": 15.5, "the change of the bonds alone": 14.7}, "other_conductivities_W_per_m_K": {"across c, at 300 K": {"pure": 16.4, "with_defects": 14.3}, "along c, at 300 K": {"pure": 15.7, "with_defects": 13.1}, "at 200 K": {"pure": 28.0, "with_defects": 21.9}, "at 400 K": {"pure": 11.6, "with_defects": 10.4}, "at 600 K": {"pure": 7.45, "with_defects": 6.97}, "with boundaries that limit free paths to 20 nm, at 300 K": {"pure": 5.98, "with_defects": 5.38}, "with boundaries that limit free paths to 100 nm, at 300 K": {"pure": 9.24, "with_defects": 7.91}, "with boundaries that limit free paths to 1000 nm, at 300 K": {"pure": 13.1, "with_defects": 11.0}}, "below_which_half_of_the_heat_is_carried_by_relaxation_times_at_300_K": {"frequency_THz": {"pure": 2.6}, "free_path_nm": {"pure": 65}}, "mean_scattering_rates_of_phonons_at_300_K_per_ns": {"1.5 THz": {"by_the_defects": 1.3, "by_their_mass_alone": 0.16, "by_their_bonds_alone": 0.99, "in_the_pure_crystal": 40}, "2 THz": {"by_the_defects": 4.8, "by_their_mass_alone": 0.65, "by_their_bonds_alone": 3.3, "in_the_pure_crystal": 70}, "3 THz": {"by_the_defects": 86, "by_their_mass_alone": 8.2, "by_their_bonds_alone": 25, "in_the_pure_crystal": 180}, "4 THz": {"by_the_defects": 110, "by_their_mass_alone": 35, "by_their_bonds_alone": 91, "in_the_pure_crystal": 370}, "6 THz": {"by_the_defects": 59, "by_their_mass_alone": 23, "by_their_bonds_alone": 40, "in_the_pure_crystal": 420}, "8 THz": {"by_the_defects": 100, "by_their_mass_alone": 24, "by_their_bonds_alone": 88, "in_the_pure_crystal": 850}}}, "lowest_resonance": {"frequency_THz": 3.2}, "the_guest's_neighbours": [{"to": "3 O", "distance_Å": 2.16, "stretching_constant_eV_per_Å2": 4.6}, {"to": "3 O", "distance_Å": 2.25, "stretching_constant_eV_per_Å2": 1.9}], "Ga's_neighbours_in_the_pure_crystal": [{"to": "3 O", "distance_Å": 1.93, "stretching_constant_eV_per_Å2": 6.8}, {"to": "3 O", "distance_Å": 2.07, "stretching_constant_eV_per_Å2": 1.5}], "principal_stiffnesses_against_moving_that_atom_alone_eV_per_Å2": {"Sb": [14.3, 18.2, 18.2], "Ga in the pure crystal": [15.2, 19.5, 19.5]}}, "HSE06": {"mean_conductivity_at_300_K_W_per_m_K": {"pure": 14.6, "1e17 per cm³": 14.6, "1e18 per cm³": 14.5, "1e19 per cm³": 14.2, "1e20 per cm³": 12.5, "1e21 per cm³": 7.91}, "defects_per_cm3_that_lower_it_by": {"a tenth": 6.2e+19, "half": "over 1e21"}, "with_1e20_defects_per_cm3": {"fall_at_300_K_percent": 14, "added_thermal_resistivity_at_300_K_m_K_per_kW": 11, "conductivity_at_300_K_with_part_of_the_scattering_W_per_m_K": {"the change of mass alone": 14.0, "the change of the bonds alone": 13.1}, "other_conductivities_W_per_m_K": {"across c, at 300 K": {"pure": 14.7, "with_defects": 12.8}, "along c, at 300 K": {"pure": 14.4, "with_defects": 12.0}, "at 200 K": {"pure": 24.8, "with_defects": 19.4}, "at 400 K": {"pure": 10.4, "with_defects": 9.37}, "at 600 K": {"pure": 6.83, "with_defects": 6.38}, "with boundaries that limit free paths to 20 nm, at 300 K": {"pure": 5.68, "with_defects": 5.11}, "with boundaries that limit free paths to 100 nm, at 300 K": {"pure": 8.57, "with_defects": 7.35}, "with boundaries that limit free paths to 1000 nm, at 300 K": {"pure": 11.9, "with_defects": 10.0}}, "below_which_half_of_the_heat_is_carried_by_relaxation_times_at_300_K": {"frequency_THz": {"pure": 2.6}, "free_path_nm": {"pure": 58}}, "mean_scattering_rates_of_phonons_at_300_K_per_ns": {"1.5 THz": {"by_the_defects": 1.7, "by_their_mass_alone": 0.17, "by_their_bonds_alone": 1.4, "in_the_pure_crystal": 47}, "2 THz": {"by_the_defects": 6.3, "by_their_mass_alone": 0.69, "by_their_bonds_alone": 4.6, "in_the_pure_crystal": 82}, "3 THz": {"by_the_defects": 110, "by_their_mass_alone": 9.3, "by_their_bonds_alone": 38, "in_the_pure_crystal": 220}, "4 THz": {"by_the_defects": 100, "by_their_mass_alone": 33, "by_their_bonds_alone": 96, "in_the_pure_crystal": 420}, "6 THz": {"by_the_defects": 62, "by_their_mass_alone": 23, "by_their_bonds_alone": 43, "in_the_pure_crystal": 470}, "8 THz": {"by_the_defects": 120, "by_their_mass_alone": 23, "by_their_bonds_alone": 110, "in_the_pure_crystal": 980}}}, "lowest_resonance": {"frequency_THz": 3.1}, "the_guest's_neighbours": [{"to": "3 O", "distance_Å": 2.16, "stretching_constant_eV_per_Å2": 4.1}, {"to": "3 O", "distance_Å": 2.24, "stretching_constant_eV_per_Å2": 1.8}], "Ga's_neighbours_in_the_pure_crystal": [{"to": "3 O", "distance_Å": 1.92, "stretching_constant_eV_per_Å2": 6.3}, {"to": "3 O", "distance_Å": 2.08, "stretching_constant_eV_per_Å2": 1.1}], "principal_stiffnesses_against_moving_that_atom_alone_eV_per_Å2": {"Sb": [14.6, 17.8, 17.8], "Ga in the pure crystal": [14.7, 19.1, 19.1]}}, "PBEsol": {"mean_conductivity_at_300_K_W_per_m_K": {"pure": 15.1, "1e17 per cm³": 15.1, "1e18 per cm³": 15.1, "1e19 per cm³": 14.8, "1e20 per cm³": 12.9, "1e21 per cm³": 8.21}, "defects_per_cm3_that_lower_it_by": {"a tenth": 6.1e+19, "half": "over 1e21"}, "with_1e20_defects_per_cm3": {"fall_at_300_K_percent": 14, "added_thermal_resistivity_at_300_K_m_K_per_kW": 11, "conductivity_at_300_K_with_part_of_the_scattering_W_per_m_K": {"the change of mass alone": 14.5, "the change of the bonds alone": 13.6}, "other_conductivities_W_per_m_K": {"across c, at 300 K": {"pure": 15.4, "with_defects": 13.4}, "along c, at 300 K": {"pure": 14.4, "with_defects": 12.0}, "at 200 K": {"pure": 26.0, "with_defects": 20.4}, "at 400 K": {"pure": 10.8, "with_defects": 9.64}, "at 600 K": {"pure": 6.99, "with_defects": 6.53}, "with boundaries that limit free paths to 20 nm, at 300 K": {"pure": 5.72, "with_defects": 5.16}, "with boundaries that limit free paths to 100 nm, at 300 K": {"pure": 8.75, "with_defects": 7.51}, "with boundaries that limit free paths to 1000 nm, at 300 K": {"pure": 12.3, "with_defects": 10.4}}, "below_which_half_of_the_heat_is_carried_by_relaxation_times_at_300_K": {"frequency_THz": {"pure": 2.5}, "free_path_nm": {"pure": 62}}, "mean_scattering_rates_of_phonons_at_300_K_per_ns": {"1.5 THz": {"by_the_defects": 1.6, "by_their_mass_alone": 0.19, "by_their_bonds_alone": 1.2, "in_the_pure_crystal": 43}, "2 THz": {"by_the_defects": 6.4, "by_their_mass_alone": 0.79, "by_their_bonds_alone": 4.0, "in_the_pure_crystal": 75}, "3 THz": {"by_the_defects": 110, "by_their_mass_alone": 12, "by_their_bonds_alone": 39, "in_the_pure_crystal": 200}, "4 THz": {"by_the_defects": 83, "by_their_mass_alone": 31, "by_their_bonds_alone": 77, "in_the_pure_crystal": 380}, "6 THz": {"by_the_defects": 53, "by_their_mass_alone": 24, "by_their_bonds_alone": 33, "in_the_pure_crystal": 420}, "8 THz": {"by_the_defects": 110, "by_their_mass_alone": 21, "by_their_bonds_alone": 110, "in_the_pure_crystal": 940}}}, "lowest_resonance": {"frequency_THz": 3.0}, "the_guest's_neighbours": [{"to": "3 O", "distance_Å": 2.15, "stretching_constant_eV_per_Å2": 5.2}, {"to": "3 O", "distance_Å": 2.26, "stretching_constant_eV_per_Å2": 2.1}], "Ga's_neighbours_in_the_pure_crystal": [{"to": "3 O", "distance_Å": 1.93, "stretching_constant_eV_per_Å2": 6.1}, {"to": "3 O", "distance_Å": 2.08, "stretching_constant_eV_per_Å2": 1.3}], "principal_stiffnesses_against_moving_that_atom_alone_eV_per_Å2": {"Sb": [13.6, 18.0, 18.0], "Ga in the pure crystal": [13.8, 18.0, 18.0]}}}, "agreement": "At 300 K, 1e20 of these defects per cm³ lower the mean conductivity by 14% in r²SCAN, 14% in HSE06 and 14% in PBEsol. So the methods agree closely on the added resistivity, whose largest value is 1.12 times the smallest. Beside that of the Ga that it replaces, the guest's mean stiffness is 6% lower in r²SCAN, 5% lower in HSE06 and the same in PBEsol. In every method the change of the bonds alone scatters more than that of mass. The lowest resonance is at 3.2 THz in r²SCAN, 3.1 THz in HSE06 and 3.0 THz in PBEsol.", "structure": {"host": {"cell_in_Å": {"r²SCAN": {"a": 4.996, "c": 13.465}, "HSE06": {"a": 4.986, "c": 13.454}, "PBEsol": {"a": 5.004, "c": 13.452}}, "sites_in_r²SCAN": [["Ga", "12c", 0.0, 0.0, 0.1448], ["O", "18e", 0.3033, 0.0, 0.25]], "starting_structure": "a measured one from the Crystallography Open Database"}, "the_guest's_place_in_r²SCAN_as_fractions_of_the_cell": [0.0, 0.0, 0.131], "nearby_atoms_in_r²SCAN_in_Å_from_the_guest_with_x_along_a_and_y_in_the_plane_of_a_and_b": [["Sb", 0.0, 0.0, 0.0], ["O", 1.15, 1.72, -0.65], ["O", -2.06, 0.13, -0.65], ["O", 0.91, -1.85, -0.65], ["O", 1.55, 0.03, 1.63], ["O", -0.81, 1.33, 1.63], ["O", -0.75, -1.36, 1.62], ["Ga", 0.0, 0.0, 3.03], ["Ga", -2.57, 1.46, 0.78], ["Ga", 0.02, -2.96, 0.78], ["Ga", 2.55, 1.5, 0.79]]}, "notes": {"on all the methods": ["These values are for this defect alone, spread at random, with no clusters or precipitates. The higher concentrations may be far more than the crystal can dissolve.", "Spin–orbit coupling is left out.", "In r²SCAN, the added resistivity at 1e20 per cm³ changes by 1.2% without the finest mesh of wavevectors, by relaxation times, and by 2.9% if the second neighbours' own force constants come from the strain alone.", "One of the pure crystal's shear moduli can be found from its long waves in two ways, which elasticity requires to agree. As speeds of sound, they differ by 13% in r²SCAN, probably from errors in the supercell's most distant force constants. ", "The pure crystal's own force constants and scattering rates were calculated once beforehand, in 842 core-hours, which the runs below leave out."]}, "run_times": ["r²SCAN relaxation in VASP (80 atoms): 1,203 s on 16 vCPUs (AMD EPYC).", "r²SCAN force constants in VASP, 2 runs (80 atoms): 695 to 3,570 s each on 16 vCPUs (AMD EPYC).", "the change in the force constants, and the supercell's stability, 4 runs: 2 to 3 s each on 4 vCPUs (AMD EPYC, Intel Xeon).", "r²SCAN relaxation in VASP (160 atoms): 1,108 s on 32 vCPUs (AMD EPYC).", "r²SCAN force constants in VASP, 3 runs (160 atoms): 2,048 to 3,164 s each on 32 vCPUs (AMD EPYC, Intel Xeon).", "the T-matrix, and the Boltzmann equation in phono3py, 3 runs: 172 to 220 s each on 16 vCPUs (AMD EPYC, Intel Xeon).", "the scattering's phase shifts, for any resonances, 3 runs: 74 to 101 s each on 16 vCPUs (AMD EPYC).", "HSE06 relaxation in VASP (80 atoms): 1,393 s on 32 vCPUs (Intel Xeon).", "HSE06 force constants in VASP, 3 runs (80 atoms): 1,995 to 2,108 s each on 32 vCPUs (AMD EPYC, Intel Xeon).", "PBEsol relaxation in VASP (80 atoms): 233 s on 16 vCPUs (Intel Xeon).", "PBEsol force constants in VASP (80 atoms): 1,009 s on 16 vCPUs (AMD EPYC)."]}